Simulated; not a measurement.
{"title": "On NiCl₂(10-14) with one added NiCl₂ unit, one Ni atom takes 2 NMe₃", "sort": "ligand addition", "process": "A model of a step in thermal atomic layer etching. Materials and reagents are varied systematically, so this pair needn't be a known or workable etch.", "surface": "NiCl₂(10-14) with one added NiCl₂ unit. The reacting atom is the added Ni. As prepared it has 4 Cl as neighbours, of which 1 Cl is terminal. But the starting surface here is a rebuilt form that a search found, 0.07 eV below the prepared one in r²SCAN+rVV10, in which the Ni atom has moved 2.9 Å and has 4 Cl as neighbours.", "notation": "Each energy is that of its equation's right side less the left, so it's negative where energy is released. What isn't in square brackets is a gas. NMe₃ is trimethylamine.", "series": [{"series": "On chlorides, heavier halides and chlorinated surfaces, a metal atom takes 2 NMe₃", "what_changes": "the surface", "here": "NiCl₂(10-14) with one added NiCl₂ unit"}, {"series": "On NiCl₂(10-14) with one added NiCl₂ unit, one Ni atom takes 2 of a neutral base", "what_changes": "the ligand", "here": "NMe₃"}, {"series": "On NiCl₂(10-14) with one added NiCl₂ unit, one Ni atom takes one NMe₃ after another", "what_changes": "their number", "here": 2}], "method": {"slab": "The slab was cut from the crystal, at r²SCAN+rVV10's lattice, as a stoichiometric and nonpolar one whose ending the learned potential PET-MAD chose. Both its sides were relaxed in r²SCAN+rVV10 before its lowest atoms were held. One formula unit was then put on top, in the lowest place that the potential found, as a model of a rough surface. Its ions start in high spin, all parallel. The searches for lower electronic states keep that order, and no Hubbard U is used. For this record DFT relaxed all but the 18 held atoms of the slab's 75 (Ni₂₅Cl₅₀), in a periodic cell of 12.48 by 12.48 Å at 112° (1.44 nm²) that is 30 Å high.", "dft": "Plane-wave PAW DFT in our DFT code, with a cutoff of 570 eV (around which the plane waves fade out), the Γ point alone, Gaussian smearing of 0.02 eV and a dipole correction. Each gas is one molecule in a box, at the same cutoff. Structures were converged on r²SCAN+rVV10's own forces, to 0.03 eV/Å unless a doubt says otherwise, by our optimiser, in which a learned potential only chooses the next point. Each energy is then a single point with a search for lower electronic states, magnetic ones included. The values in HSE06-D3(BJ), rev-vdW-DF2, RPBE and ωB97M-V are such single points on r²SCAN+rVV10's structures, and not those methods' own minima or saddles. RPBE has no dispersion term, so can put a state that dispersion binds, as it does a large adsorbed molecule, far too high.", "search": "Each changed surface was searched with the potential PET-MAD-S 1.6, learned from r²SCAN without spin, with D3(BJ) added, in 336 to 480 relaxations from random starts, short hot dynamics, ligands placed anew and hops of anions. That potential was shown Mg in place of Ni, and Zn for the reacting atom. The lowest forms were then annealed and ranked again by a second learned potential, for further starts. Only forms in which every ligand is whole and bonded to the reacting atom, and no other metal atom has moved by over 1.6 Å, were counted. Those counts include a deeper search, from new starts and with more moves of anions, for the surface with 2 NMe₃ on its Ni atom and the surface without its Ni atom and 2 Cl. The vacancy was also searched without the limit on moves, which gained 0.1 eV at most. More starts were then made from these states' forms and their relatives' (with other ligands, or more or fewer, on this slab or a like one), and most were first relaxed and ranked with a second learned potential. Such a start led DFT to the given form of [the starting surface]. This record's counts and times leave out that ranking, and the starts that weren't kept. Molecules' shapes and spins were searched with the learned potential OrbMol-v2. DFT relaxed the lowest one or few of each, and its own lowest is given. A lower form may exist.", "crystal": "The bulk crystal is NiCl₂ in the space group R-3m, relaxed in r²SCAN+rVV10, with a 7×7×7 mesh of k-points. It starts as a ferromagnet, and its largest moment in μB ends at 1.7 in HSE06-D3(BJ), 1.5 in RPBE, 1.4 in rev-vdW-DF2, 1.6 in r²SCAN+rVV10 and 1.7 in ωB97M-V."}, "known_errors": ["This sort of step hasn't been checked against measurements on surfaces.", "A search with twice the effort and another seed led DFT to a form of one of the changed surfaces over 0.1 eV lower in 11 of 46 repeated cases (by up to 1.33 eV). Those repeats were made without any deeper search. On halides, slabs with 1.5 to 2.1 times the atoms changed 12 cases' energies by 0.076 eV on average (2.1% of their mean size), and by at most 0.22. VASP, on the same structures and where it found the same total moments, changed 26 cases' energies by 0.035 eV on average (1.3% of their mean size), and by at most 0.18. A finer k-mesh changed 24 cases' energies by 0.007 eV on average (0.2% of their mean size), and by at most 0.08.", "With two or more ligands on the atom, one search alone can miss a far lower form. ", "Molecules and crystals passed our check of the changes between like cases, against measured or tabulated enthalpies, which include the vibrations that these energies lack. r²SCAN+rVV10's mean errors, with their shares of the enthalpies' mean size, were 0.17 eV (5%) for 19 sublimations of halides, 0.10 eV (9%) for 13 gaseous dimers and adducts, 0.31 eV (33%) for 9 gas reactions that each exchange two to four F for Cl (half of it from InF₃ alone) and 0.33 eV (35%) for 4 reactions that form gaseous acetylacetonates. In the first two groups its values mostly lie above the enthalpies. On r²SCAN+rVV10's structures the four shares were 4, 8, 50 and 52% in HSE06-D3(BJ); 11, 10, 39 and 46% in rev-vdW-DF2; 43, 42, 41 and 53% in RPBE; 4, 5, 35 and 24% in ωB97M-V.", "Energies are electronic ones, extrapolated to no smearing, with no zero-point, thermal or entropy terms and no spin–orbit coupling. They hold for this slab and coverage, and the slab's size wasn't varied for this case.", "These are differences between minima. No barrier was calculated, nor any decomposition of the ligands, and each gas is the one written molecule, though some would condense or form larger ones."], "values": [{"quantity": "energy to take up the last ligand", "definition": "[the surface with 1 NMe₃ on its Ni atom] + NMe₃ → [the surface with 2 NMe₃ on its Ni atom]", "eV": {"r²SCAN+rVV10": -0.8, "HSE06-D3(BJ)": -0.76, "rev-vdW-DF2": -0.71, "RPBE": 0.04, "ωB97M-V": -0.87}, "agreement": "The 4 methods with dispersion agree on the sign, and span 0.16 eV, or 20% of r²SCAN+rVV10's value. RPBE, without dispersion, has the opposite sign to r²SCAN+rVV10."}, {"quantity": "energy for the atom to leave with its ligands", "definition": "[the surface with 2 NMe₃ on its Ni atom] → [the surface without its Ni atom and 2 Cl] + NiCl₂(NMe₃)₂", "eV": {"r²SCAN+rVV10": 1.64, "HSE06-D3(BJ)": 1.57, "rev-vdW-DF2": 1.45, "RPBE": -0.08, "ωB97M-V": 1.71}, "agreement": "The 4 methods with dispersion agree on the sign, and span 0.26 eV, or 16% of r²SCAN+rVV10's value. RPBE, without dispersion, has the opposite sign to r²SCAN+rVV10."}, {"quantity": "energy for the atom to leave as its plain halide", "definition": "[the starting surface] → [the surface without its Ni atom and 2 Cl] + NiCl₂", "eV": {"r²SCAN+rVV10": 1.54, "HSE06-D3(BJ)": 1.44, "rev-vdW-DF2": 1.03, "ωB97M-V": 1.49}}, {"quantity": "energy of the whole removal from this site", "definition": "[the starting surface] + 2 NMe₃ → [the surface without its Ni atom and 2 Cl] + NiCl₂(NMe₃)₂", "eV": {"r²SCAN+rVV10": -1.17, "HSE06-D3(BJ)": -1.12, "rev-vdW-DF2": -1.11, "RPBE": -1.02, "ωB97M-V": -1.22}, "agreement": "The 4 methods with dispersion agree on the sign, and span 0.11 eV, or 9% of r²SCAN+rVV10's value. RPBE, without dispersion, has the same sign as r²SCAN+rVV10."}, {"quantity": "energy of the whole removal from the bulk crystal", "definition": "[one Ni atom's share of the bulk crystal] + 2 NMe₃ → NiCl₂(NMe₃)₂", "eV": {"r²SCAN+rVV10": -0.1, "HSE06-D3(BJ)": 0.0, "rev-vdW-DF2": -0.11, "RPBE": -0.26, "ωB97M-V": -0.09}, "agreement": "The 4 methods with dispersion span 0.11 eV. RPBE, without dispersion, has the same sign as r²SCAN+rVV10."}], "notes": ["With 1 NMe₃, the Ni atom has moved 5.9 Å from its place in the rebuilt surface.", "With 2 NMe₃, a form with a ligand on a neighbouring atom may lie lower.", "With 2 NMe₃, the Ni atom has moved 6.3 Å from its place in the rebuilt surface.", "In rev-vdW-DF2 a slab has next to no gap where r²SCAN+rVV10 gives it one, so those values are less sure.", "HSE06-D3(BJ)'s values are less sure, since the program warned of the surface with 1 NMe₃ on its Ni atom and the surface with 2 NMe₃ on its Ni atom (dispersion reference change).", "RPBE's values are less sure, since the program warned of the starting surface (lower energy magnetic state)."], "states": {"about": "All of these are r²SCAN+rVV10's, unless a key names another method. An atom's number is its place in the cell, and a bonded neighbour is any atom within about 1.3 times the sum of the covalent radii. Atoms' moments are Hirshfeld's. A slab's gap and edges are those of the whole thin slab at its k-points, surface states and underside included, so they aren't the material's own. Where a molecule has no bound empty level, its LUMO is a state of its box. The dipole is the whole cell's, and is positive where its positive end is on top. Numbers differ from state to state. Positions are those of the reacting atom, its ligands and their bonded neighbours, or of the atoms around a vacancy, with the vacuum along +z.", "each": [{"state": "the starting surface", "formula": "Ni₂₅Cl₅₀", "other_starts_relaxed_by_dft_lie_higher_by_eV": [0.07], "bonded_neighbours_Å": {"Ni73": "Cl74 2.17, Cl75 2.17, Cl66 2.31, Cl57 2.39"}, "bonds_that_tie_it_to_the_surface_Å": {"Ni73": [2.17, 2.17, 2.31, 2.39]}, "bader_charges_e": {"Ni73": 1.08}, "moments_muB": {"cell": 50.0, "Ni73": 1.66, "sizes on the other Ni": "1.59 to 1.62"}, "gap_eV": {"r²SCAN+rVV10": 1.29, "HSE06-D3(BJ)": 3.14}, "band_edges_from_the_vacuum_eV": {"r²SCAN+rVV10": {"highest_filled": -6.88, "lowest_empty": -5.59}, "HSE06-D3(BJ)": {"highest_filled": -7.68, "lowest_empty": -4.53}}, "dipole_e_Å": -0.1, "positions_Å": "Cl57 4.58 16.04 13.82; Cl66 2.78 13.38 14.08; Ni73 3.72 14.78 15.66; Cl74 5.49 13.60 16.13; Cl75 1.97 15.98 16.12"}, {"state": "the surface with 1 NMe₃ on its Ni atom", "formula": "Ni₂₅C₃H₉NCl₅₀", "other_starts_relaxed_by_dft_lie_higher_by_eV": [0.0, 0.0, 0.31], "bonded_neighbours_Å": {"Ni73": "N76 2.00, Cl75 2.21, Cl66 2.21, Cl63 2.30"}, "bonds_that_tie_it_to_the_surface_Å": {"Ni73": [2.21, 2.21, 2.3]}, "ligands'_bonds_to_metal_atoms_Å": ["NMe₃: N76–Ni73 2.00"], "rise_from_its_starting_place_Å": 0.35, "bader_charges_e": {"Ni73": 1.09, "N76": -1.05, "sum over the ligands": 0.2}, "moments_muB": {"cell": 50.0, "Ni73": 1.62, "sizes on the other Ni": "1.59 to 1.62"}, "gap_eV": {"r²SCAN+rVV10": 1.66, "HSE06-D3(BJ)": 3.49}, "dipole_e_Å": 0.78}, {"state": "the surface with 2 NMe₃ on its Ni atom", "formula": "Ni₂₅C₆H₁₈N₂Cl₅₀", "other_starts_relaxed_by_dft_lie_higher_by_eV": [0.0, 0.08, 0.08], "bonded_neighbours_Å": {"Ni73": "N76 2.07, N89 2.21, Cl75 2.25, Cl66 2.25"}, "bonds_that_tie_it_to_the_surface_Å": {"Ni73": [2.25, 2.25]}, "ligands'_bonds_to_metal_atoms_Å": ["NMe₃: N76–Ni73 2.07", "NMe₃: N89–Ni73 2.21"], "rise_from_its_starting_place_Å": 0.8, "bader_charges_e": {"Ni73": 1.11, "N76": -1.04, "N89": -1.03, "sum over the ligands": 0.3}, "moments_muB": {"cell": 50.0, "Ni73": 1.61, "sizes on the other Ni": "1.59 to 1.62"}, "gap_eV": {"r²SCAN+rVV10": 1.61, "HSE06-D3(BJ)": 3.49}, "band_edges_from_the_vacuum_eV": {"r²SCAN+rVV10": {"highest_filled": -4.89, "lowest_empty": -3.28}, "HSE06-D3(BJ)": {"highest_filled": -5.72, "lowest_empty": -2.23}}, "dipole_e_Å": 1.49, "positions_Å": "Cl66 -2.09 10.00 16.04; Ni73 -0.58 8.39 16.47; Cl75 1.48 7.61 16.05; N76 -1.66 6.75 17.15; C77 -3.07 6.84 16.68; C78 -1.66 6.71 18.62; C79 -1.07 5.49 16.65; H80 -3.53 7.75 17.06; H81 -3.62 5.96 17.04; H82 -3.10 6.86 15.60; H83 -2.24 5.85 18.97; H84 -0.64 6.62 18.98; H85 -2.12 7.62 19.01; H86 -1.08 5.48 15.56; H87 -0.04 5.41 16.99; H88 -1.66 4.64 17.02; N89 0.22 9.60 18.13; C90 -0.79 10.24 18.99; C91 0.95 10.67 17.39; C92 1.19 8.91 19.00; H93 -1.50 10.78 18.38; H94 -0.30 10.93 19.68; H95 -1.31 9.48 19.57; H96 1.72 10.22 16.77; H97 0.25 11.21 16.76; H98 1.41 11.36 18.11; H99 0.68 8.15 19.59; H100 1.96 8.44 18.39; H101 1.65 9.62 19.68"}, {"state": "NMe₃", "formula": "C₃H₉N", "bader_charges_e": {"N1": -1.03}}, {"state": "the surface without its Ni atom and 2 Cl", "formula": "Ni₂₄Cl₄₈", "other_starts_relaxed_by_dft_lie_higher_by_eV": [0.0], "bonded_neighbours_Å": {"Cl57": "Ni16 2.41, Ni22 2.41, Ni23 2.41", "Cl65": "Ni22 2.30, Ni23 2.30", "Ni22": "Cl64 2.30, Cl65 2.30, Cl46 2.32, Cl55 2.41, Cl57 2.41", "Ni23": "Cl60 2.30, Cl65 2.30, Cl48 2.32, Cl72 2.41, Cl57 2.41", "Cl72": "Ni19 2.41, Ni23 2.41, Ni24 2.41", "Ni24": "Cl60 2.30, Cl61 2.30, Cl58 2.32, Cl72 2.41, Cl59 2.41", "Ni19": "Cl53 2.38, Cl50 2.39, Cl51 2.39, Cl58 2.39, Cl48 2.39, Cl72 2.41"}, "moments_muB": {"cell": 48.0, "sizes on the other Ni": "1.59 to 1.62"}, "gap_eV": {"r²SCAN+rVV10": 1.77, "HSE06-D3(BJ)": 3.66}, "dipole_e_Å": -0.01, "positions_Å": "Ni19 12.09 2.51 11.15; Ni22 6.80 3.92 13.48; Ni23 9.66 1.99 13.48; Ni24 12.52 0.06 13.48; Cl57 9.17 4.35 13.55; Cl65 7.41 1.73 13.86; Cl72 12.03 2.42 13.55"}, {"state": "NiCl₂(NMe₃)₂", "formula": "NiC₆H₁₈N₂Cl₂", "other_starts_relaxed_by_dft_lie_higher_by_eV": [0.57], "bonded_neighbours_Å": {"Ni1": "N4 2.06, N17 2.06, Cl3 2.21, Cl2 2.21"}, "bader_charges_e": {"Ni1": 1.09, "Cl2": -0.69, "Cl3": -0.69, "N4": -1.04, "N17": -1.04}, "moments_muB": {"molecule": 2.0, "Ni1": 1.63}, "homo_lumo_gap_eV": {"r²SCAN+rVV10": 2.22, "HSE06-D3(BJ)": 4.39}, "positions_Å": "Ni1 7.68 10.04 8.78; Cl2 6.35 9.62 7.06; Cl3 7.51 10.55 10.92; N4 8.79 8.31 8.86; C5 9.91 8.37 9.81; C6 9.28 7.87 7.54; C7 7.80 7.33 9.36; H8 10.37 7.38 9.92; H9 10.67 9.07 9.43; H10 9.55 8.73 10.77; H11 9.72 6.86 7.62; H12 8.45 7.86 6.84; H13 10.05 8.55 7.19; H14 8.26 6.34 9.46; H15 6.97 7.28 8.65; H16 7.43 7.66 10.33; N17 8.76 11.64 8.06; C18 7.77 12.73 8.13; C19 9.92 11.98 8.91; C20 9.20 11.47 6.67; H21 7.44 12.85 9.16; H22 6.91 12.47 7.51; H23 8.21 13.66 7.77; H24 9.59 12.06 9.94; H25 10.36 12.93 8.58; H26 10.67 11.20 8.83; H27 9.96 10.69 6.61; H28 9.63 12.41 6.29; H29 8.35 11.18 6.05"}, {"state": "NiCl₂", "formula": "NiCl₂", "bonded_neighbours_Å": {"Ni1": "Cl3 2.04, Cl2 2.04"}, "bader_charges_e": {"Ni1": 0.99, "Cl3": -0.49}, "moments_muB": {"molecule": 2.0, "Ni1": 1.55, "Cl2": 0.22, "Cl3": 0.22}}]}, "run_times": ["r²SCAN+rVV10 relaxation in our DFT code, with the learned potential PET-MAD choosing the steps, 13 runs (72 to 101 atoms): 136 to 1,307 s each on 16 vCPUs (AMD EPYC, Intel Xeon, Intel Xeon 6975P-C).", "r²SCAN+rVV10 single point in our DFT code, with a search for lower electronic states, 13 runs (72 to 101 atoms): 109 to 458 s each on 16 vCPUs (AMD EPYC, AMD EPYC 9755, Intel Xeon, Intel Xeon 6975P-C).", "search for low forms with the learned potential PET-MAD and D3(BJ), 7 runs (72 to 101 atoms): 688 to 2,136 s each on 16 vCPUs (AMD EPYC, Intel Xeon).", "search for low forms with the learned potential PET-MAD and D3(BJ) (75 atoms): 799 s on 32 vCPUs (AMD EPYC).", "rev-vdW-DF2 single point in our DFT code, with a search for lower electronic states, 4 runs (72 to 101 atoms): 93 to 434 s each on 16 vCPUs (AMD EPYC, AMD EPYC 9755, Intel Xeon, Intel Xeon 6975P-C).", "RPBE single point in our DFT code, with a search for lower electronic states, 4 runs (72 to 101 atoms): 63 to 190 s each on 16 vCPUs (AMD EPYC, AMD EPYC 9755, Intel Xeon 6975P-C).", "HSE06-D3(BJ) single point in our DFT code, with a search for lower electronic states, 3 runs (75 to 101 atoms): 23 to 47 s each on one H100.", "ωB97M-V single point in our DFT code, with a search for lower electronic states, 3 runs (75 to 101 atoms): 65 to 98 s each on one H100.", "anneals by molecular dynamics, and relaxations with a learned potential, and not DFT, 4 runs (72 to 101 atoms): 59 to 115 s each on one shared H100.", "search for a molecule's low forms with the learned potential OrbMol-v2, 3 runs (3 to 29 atoms): 15 to 210 s each on 8 vCPUs (AMD EPYC).", "r²SCAN+rVV10 relaxation of a molecule in our DFT code, with the learned potential OrbMol-v2 choosing the steps, 4 runs (3 to 29 atoms): 27 to 145 s each on 16 vCPUs (AMD EPYC).", "r²SCAN+rVV10 single point of a molecule in our DFT code, with a search for lower electronic states, 2 runs (3 to 13 atoms): 40 to 88 s each on 8 vCPUs (AMD EPYC).", "rev-vdW-DF2 single point of a molecule in our DFT code, with a search for lower electronic states, 2 runs (3 to 13 atoms): 22 to 54 s each on 8 vCPUs (AMD EPYC).", "RPBE single point of a molecule in our DFT code, with a search for lower electronic states, 2 runs (3 to 13 atoms): 11 to 25 s each on 8 vCPUs (AMD EPYC).", "HSE06-D3(BJ) single point of a molecule in our DFT code, with a search for lower electronic states (13 atoms): 30 s on 8 vCPUs (AMD EPYC).", "ωB97M-V single point of a molecule in our DFT code, with a search for lower electronic states (13 atoms): 89 s on 8 vCPUs (AMD EPYC).", "HSE06-D3(BJ) single point in our DFT code, with a search for lower electronic states (72 atoms): 20 s on one H200.", "ωB97M-V single point in our DFT code, with a search for lower electronic states (72 atoms): 67 s on one H200.", "r²SCAN+rVV10 single point of a molecule in our DFT code, with a search for lower electronic states, 2 runs (29 atoms): 98 to 183 s each on 16 vCPUs (AMD EPYC).", "rev-vdW-DF2 single point of a molecule in our DFT code, with a search for lower electronic states (29 atoms): 69 s on 16 vCPUs (AMD EPYC).", "RPBE single point of a molecule in our DFT code, with a search for lower electronic states (29 atoms): 37 s on 16 vCPUs (AMD EPYC).", "HSE06-D3(BJ) single point of a molecule in our DFT code, with a search for lower electronic states (29 atoms): 18 s on one H100.", "ωB97M-V single point of a molecule in our DFT code, with a search for lower electronic states, 2 runs (3 to 29 atoms): 22 to 45 s each on one H200.", "HSE06-D3(BJ) single point of a molecule in our DFT code, with a search for lower electronic states (3 atoms): 13 s on one H200.", "r²SCAN+rVV10 single point of the bulk crystal in our DFT code, with a search for lower electronic states (3 atoms): 4 s on 16 vCPUs (AMD EPYC).", "rev-vdW-DF2 single point of the bulk crystal in our DFT code, with a search for lower electronic states (3 atoms): 5 s on 16 vCPUs (AMD EPYC).", "RPBE single point of the bulk crystal in our DFT code, with a search for lower electronic states (3 atoms): 4 s on 16 vCPUs (AMD EPYC).", "HSE06-D3(BJ) single point of the bulk crystal in our DFT code, with a search for lower electronic states (3 atoms): 46 s on 16 vCPUs (AMD EPYC).", "ωB97M-V single point of the bulk crystal in our DFT code, with a search for lower electronic states (3 atoms): 14 s on one H200."]}